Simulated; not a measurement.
{"formula": "Fe4OF7", "space_group": "Cm", "property": "orbital make-up of the electronic states", "method": {"name": "r²SCAN+U (U = 2.5 eV on Fe), with Löwdin's projections of the states", "program": "our DFT code", "known_error": "In our tests on eleven compounds of Cr to Ni, VASP's U, which acts on other orbitals than our DFT code's, gave the d states 1 to 9 points more of the valence edge, in one made the lowest empty state another band's, and moved the d states' centre up by up to 0.4 eV and the anion's p down by up to 0.6 in the five where those were compared, while another choice of orbitals often changes a share by 10 to 60% of itself."}, "notes": ["Our DFT code projects the states on free atoms' orbitals, made orthogonal by Löwdin's method, and our own script averages over energy, so counts and shares are approximate.", "A shell's centre is the mean energy of the middle 80% of its filled states, over all its element's atoms, and its marks are the means around their 10% and 90% points. Its count includes its share of the bonds, so a formally empty shell has one too.", "What a shell has below the lowest energy that is counted, as in the 2s bands of N, O and F, is left out, so its count can be short.", "Energies are from the valence-band top, and states are counted down to −12 eV. A shell may have gaps between its marks, so its centre is a mean and needn't be a level. Weight in a distant band can pull a mark far out, and the centre too.", "The U lowers the filled states of the shell that it acts on and raises the empty ones, so these figures depend on its size.", "The shares of the highest filled and the lowest empty state are means over any states that are degenerate with them. Those within 0.3 eV can differ, since a flatter band nearby can outweigh that state.", "The rest of the states lies in shells that aren't named, such as most elements' outer s, or in no orbital, as between the atoms. Most metals' empty p shells aren't projected on, so their neighbours' counts and shares take in part of that weight.", "The remaining notes are on the crystal's structure and ground state.", "In our tests on five chlorides and bromides, the gap in r²SCAN with a U was up to 1.5 eV too narrow. We have tested no fluoride, whose gap may be several eV too narrow.", "r²SCAN+U can choose the wrong magnetic order, or give one to a crystal that really has none.", "With a U, an order of the d orbitals can distort a crystal far more than it really does."], "caution": "The crystal's structure or ground state is in some doubt; see the notes after the results.", "structure": {"cell": {"a": 9.192, "b": 6.709, "c": 6.48, "beta": 134.15}, "sites": [["Fe", "2a", 0, 0, 0], ["Fe", "2a", 0.0039, 0, 0.529], ["Fe", "2a", 0.4638, 0, 0.2168], ["Fe", "2a", 0.4997, 0, 0.7562], ["O", "2a", 0.1749, 0, 0.9153], ["F", "2a", 0.1897, 0, 0.4617], ["F", "2a", 0.7747, 0, 0.5107], ["F", "2a", 0.8034, 0, 0.0786], ["F", "4b", 0.4855, 0.2025, 0.4922], ["F", "4b", 0.4864, 0.2044, 0.9885]], "relaxed_in": "r²SCAN+U (U = 2.5 eV on Fe)", "starting_structure": "a calculated one from the Alexandria database"}, "values": {"filled_shells": {"Fe 3d": {"electrons_per_atom": 6.0, "centre_eV": -4.18, "lower_mark_eV": -8.0, "upper_mark_eV": -0.7}, "O 2p": {"electrons_per_atom": 5.2, "centre_eV": -3.47, "lower_mark_eV": -6.5, "upper_mark_eV": -1.7}, "F 2p": {"electrons_per_atom": 5.7, "centre_eV": -5.67, "lower_mark_eV": -7.5, "upper_mark_eV": -3.8}}, "shares_within_0.3_eV_of_the_valence_band_top_percent": {"Fe 3d": 94, "F 2p": 2, "O 2p": 2, "the rest": 1}, "shares_within_0.3_eV_of_the_conduction_band_bottom_percent": {"Fe 3d": 88, "O 2p": 7, "F 2p": 3, "the rest": 1}, "shares_of_the_highest_filled_state_percent": {"Fe 3d": 98, "F 2p": 2}, "shares_of_the_lowest_empty_state_percent": {"Fe 3d": 87, "O 2p": 7, "F 2p": 2, "the rest": 4}, "other_spins_edge_below_the_valence_band_top_eV": 0.81, "other_spins_edge_above_the_conduction_band_bottom_eV": 1.9, "top_and_bottom_have_opposite_spins": true}, "ground_state": {"method": "r²SCAN+U", "program": "our DFT code", "energy_above_hull_meV_per_atom": 33, "magnetic_order": "ferrimagnetic"}, "notes_on_the_results": {"notes": ["The remaining notes are on the crystal's structure and ground state.", "The crystal's relaxation began in space group Imm2 with 12 atoms in the primitive cell, and didn't keep that symmetry.", "The electrons with a U may settle in several states, and this is the lowest that a search found in this cell."]}, "run_times": {"this_property": ["Our DFT code, r²SCAN+U single point with density of states (12 atoms, 6×6×6 k-mesh, 12×12×12 k-mesh for the density of states, spin-polarised): 2.6 min on 16 vCPUs (Intel Xeon)."]}}